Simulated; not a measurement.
{"formula": "DyAgPb", "space_group": "P6_3mc", "property": "vacancy", "of": {"defect": "Dy vacancy", "charge": 0}, "method": {"name": "r²SCAN supercell, relaxed in a fixed cell", "program": "our DFT code", "known_error": "In 25 pure metals the vacancy's energy was 0.3 eV from the measured one on average and up to 1.1 eV off; no alloy or metallic compound was checked, and of magnetic compounds only two oxides, whose O vacancies were 0.3 and 0.9 eV too high."}, "notes": ["The values leave out spin–orbit coupling.", "The remaining notes are on the crystal's structure and ground state.", "Dy is calculated as trivalent, with its 4f electrons held in the core, so their moment and levels are left out. Its PAW file is pslibrary's, regenerated with an added f projector that was set by agreement with VASP.", "The ground state's values with spin–orbit coupling are our DFT code's without it, plus the changes that VASP finds in r²SCAN, since our DFT code can't add it with our PAW files that hold 4f electrons in the core."], "caution": "The crystal's structure or ground state is in some doubt; see the notes after the results.", "values": {"formation_energy_with_its_atom_put_in_its_element_eV": null, "element_as": null, "change_of_net_moment_without_4f_moments_muB": null}, "structure": {"cell": {"a": 4.764, "c": 7.505}, "sites": [["Dy", "2a", 0, 0, 0], ["Ag", "2b", "1/3", "2/3", 0.1803], ["Pb", "2b", "1/3", "2/3", 0.7806]], "relaxed_in": "r²SCAN", "starting_structure": "a calculated one from the Materials Project"}, "ground_state": {"method": "r²SCAN", "program": "our DFT code", "energy_above_hull_meV_per_atom": 0, "magnetic_order_without_4f_moments": "none"}, "notes_on_the_results": {"notes": ["Its energy isn't settled. It seems to shift the Fermi level of so small a supercell, which can make its energy far too high. In a supercell of 48 atoms that repeats every 9.5 Å, the calculation gave 2.78 eV for the vacancy, against hcp Dy (space group P6_3/mmc; taken without spin, though weak 5d moments would lower that metal by about 20 meV per atom in r²SCAN with 4f frozen). A lone vacancy's energy in this crystal may be very different, so nothing here counts as a value. A learned potential (PET-OMat) gave DFT its first guess.", "The remaining notes are on the crystal's structure and ground state.", "Learned potentials relaxed some other structures of this formula and put them higher, and DFT didn't calculate them, so one may still be lower."]}, "run_times": {"this_property": ["The learned potential PET-OMat, relaxations of a supercell with a vacancy (47 atoms, 1 defect position): 30 s on 16 vCPUs (AMD EPYC).", "Our DFT code, r²SCAN relaxation in a fixed cell, 2 runs (18 k-points): 41 s (47 atoms, 5 steps) and 41 s (48 atoms, 4 steps) on 16 vCPUs (AMD EPYC).", "Our DFT code, r²SCAN single point, 4 runs (47 atoms): from 45 s (18 k-points) to 2.0 min (144 k-points) on 16 vCPUs (AMD EPYC), summing to 5.5 min.", "Our DFT code, r²SCAN single point, 2 runs (6 atoms): 9 s (144 k-points) and 22 s (1,152 k-points) on 4 vCPUs (AMD EPYC).", "Together these used 2.0 vCPU-hours.", "Its runs, timed or not, include those on the perfect crystal, but not any shared ones behind its element's energy."]}}